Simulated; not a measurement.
{"material": "Rh on InGaAs₂(110)", "family": "semiconductors under one contact", "design": {"semiconductor": "InGaAs2", "face": "(110)", "contact": "Rh"}, "name": "Rh on InGaAs₂(110)", "semiconductor": "InGaAs2", "semiconductor_face": "(110)", "contact": "Rh", "contact_structure": "fcc", "contact_space_group": "Fm-3m", "spin": "none, so any magnetic order is left out", "terminating_element": null, "segregated_element": null, "method": "Periodic cells of alternating semiconductor and contact, each with two interfaces and its own orientation of the contact, which takes the strain. The learned potential PET-MAD chose each cell's endings and arrangement. Our DFT code then relaxed all but the semiconductor's middle in r²SCAN (PAW, 480 eV). A barrier joins r²SCAN's Fermi level to the bulk's HSE06 band edges through the electrostatic potential in that middle, with spin–orbit coupling in the valence edge. It and the interface energy are means of the cell's two interfaces. The interface energy is against the bulk semiconductor and the strained contact, whose strain energy is the learned potential's, at the chemical potentials given, which are in the middle of any range that is left free, and against the pure element for any added atoms. That with no reservoir has each cell at the potentials that favour it least, of those that the two crystals allow with the difference between the two mixed elements held as given. A relaxation has settled once its forces are under 0.12 eV/Å and the next step promises under 0.03 eV, or once they are under 0.35 eV/Å and two steps have gained under 0.03 eV.", "check_against_measurements": {"summary": "The calculated electron barriers were compared with 84 published values, for cleanly laid metals and a few silicides on 16 semiconductors, and their difference between two semiconductors under one contact was 0.42 eV off (root mean square), or 0.38 eV without two partly finished cases. Diamond, SiC, GaN and ZnO were then set aside, as their barriers had been 0.6 to 1.2 eV off in separate checks of changing the contact, and on the other eleven it was 0.30 eV off, against 0.58 eV for predicting none, with barriers that were 0.16 eV too low on average, and nearly 0.4 eV on ZnS, ZnTe and CdTe. The difference between two contacts on one III–V crystal was worse than predicting none, and so was that between two nitrides or other such compounds on Si or Ge. On Ge, counting a later comparison, six of the seven contacts that were calculated under 0.35 eV measure 0.49 to 0.60. The ordered alloys, InAs, GaSb, AlSb, AlP, BP, BAs, BeTe, CdSe, the polar faces of CdS, compound contacts on any of these but Si and Ge, hole barriers, interface energies and the effect of changing the face are unchecked.", "properties": {"electron barrier": {"bar": "missed, with an error in a change of 0.42 eV, against a bar of 0.40 and 1.50 for predicting no change, once two partly finished cases are counted", "least_change_taken_as_resolved": "0.45 eV"}}, "failed": {"a barrier's change between two contacts on one III–V crystal": "an error in a change of 0.22 eV, against a bar of 0.40 and 0.17 for predicting no change", "a barrier's change between two nitrides or other such compounds on Si or Ge": "an error in a change of 0.36 eV, against a bar of 0.40 and 0.26 for predicting no change"}}, "notes": ["arsenic's chemical potential is against its layers as r²SCAN relaxed them, which lie much further apart than in grey arsenic", "every interface is clean and at 0 K; the search lets the outer 3 to 4 Å of each crystal mix, which for a reactive metal can take up most or all of the contact, as that may be only 11 Å thick", "the search is short and can miss the lowest arrangement, and the barriers have no image lowering or band bending", "the k-mesh is shifted to leave out the zone's centre, so states at a band's very edge aren't sampled; a negative barrier means that the Fermi level lies in the band, and its size is rough", "VASP supplied the band edges' small steps from the k-mesh to the true extrema, and the spin–orbit shift", "the two mixed elements' chemical potentials differ as the energies of formation of InAs and GaAs do, or as nearly as the contact allows", "InGaAs₂ is an ordered crystal, which stands for the alloy with equal parts"], "caution": "Some of these results are doubtful; see the notes after them.", "electron_barrier_eV": 0.0, "hole_barrier_eV": 0.52, "hse06_band_gap_eV": 0.52, "interface_energy_J_per_m2": -0.14, "interface_energy_with_no_reservoir_J_per_m2": -0.13, "values_are": "means over the cells", "cells_without_a_result": 0, "barrier_standard_error_eV": 0.07, "barrier_standard_error_is": "from the 0.14 eV by which such a contact's cells usually scatter", "chemical_potentials_against_the_elements_eV": {"In": -0.36, "Ga": -0.49, "As": -0.36, "Rh": 0.0}, "cells": [{"contact_face": "(110)", "contact_strains_percent": [3.9, 3.1], "area_angstrom2": 98.4, "formula": "As53Ga30In24Rh89", "electron_barrier_eV": 0.07, "hole_barrier_eV": 0.44, "interface_energy_J_per_m2": -0.23, "rough_electron_barriers_at_the_semiconductors_upper_and_lower_faces_from_the_field_in_its_middle_eV": [0.02, 0.13], "k_mesh": [4, 2, 1], "largest_force_eV_per_angstrom": 0.079, "relaxation_settled": true, "thickest_mixed_layer_angstrom": 2.7, "contact_atoms": 89, "contact_atoms_over_3.6_angstrom_from_the_semiconductors": 36, "structure_from_the_learned_potential": {"lattice_angstrom": [[8.308, 0.0, 0.0], [0.0, 11.84, 0.0], [-3.994, -2.379, 39.087]], "species": ["Rh", "Rh", "Rh", "Rh", "Rh", "Rh", "Rh", "Rh", "Rh", "Rh", "Rh", "Rh", "Rh", "Rh", "Rh", "Rh", "Rh", "Rh", "As", "As", "As", "Ga", "As", "Ga", "Rh", "Ga", "Rh", "Ga", "Ga", "Rh", "Rh", "As", "Rh", "Rh", "Rh", "Rh", "Rh", "As", "In", "As", "Ga", "As", "In", "In", "In", "Ga", "Ga", "Ga", "Ga", "As", "As", "As", "As", "As", "In", "As", "In", "As", "In", "As", "In", "Ga", "As", "Ga", "As", "Ga", "As", "Ga", "As", "As", "In", "As", "In", "As", "In", "As", "In", "Ga", "As", "Ga", "As", "Ga", "As", "Ga", "As", "As", "In", "As", "In", "As", "In", "As", "In", "Ga", "As", "Ga", "As", "Ga", "As", "Ga", "As", "As", "As", "As", "As", "In", "In", "In", "In", "Ga", "Ga", "As", "Ga", "As", "Ga", "As", "As", "As", "As", "In", "In", "As", "As", "In", "In", "Rh", "Rh", "Rh", "Rh", "Rh", "As", "Rh", "As", "Rh", "Rh", "Ga", "As", "As", "Ga", "Ga", "Ga", "As", "Rh", "Rh", "Rh", "Rh", "Rh", "Rh", "Rh", "Rh", "Rh", "Rh", "Rh", "Rh", "Rh", "Rh", "Rh", "Rh", "Rh", "Rh", "Rh", "Rh", "Rh", "Rh", "Rh", "Rh", "Rh", "Rh", "Rh", "Rh", "Rh", "Rh", "Rh", "Rh", "Rh", "Rh", "Rh", "Rh", "Rh", "Rh", "Rh", "Rh", "Rh", "Rh", "Rh", "Rh", "Rh", "Rh", "Rh", "Rh", "Rh", "Rh", "Rh", "Rh", "Rh", "Rh"], "cartesian_positions_angstrom": [[2.263, 3.251, -15.391], [4.032, 9.833, -15.439], [5.031, 7.228, -15.397], [1.333, 5.898, -15.427], [7.795, 11.192, -15.331], [6.924, 1.91, -15.364], [5.972, 4.557, -15.394], [3.195, 0.638, -15.396], [0.341, 8.514, -15.348], [2.757, 7.815, -14.13], [5.512, 11.775, -14.075], [6.292, 9.231, -14.036], [4.617, 2.556, -13.948], [1.563, 10.408, -13.878], [0.028, 3.962, -13.924], [3.712, 5.241, -13.857], [7.316, 6.595, -13.816], [0.932, 1.362, -13.704], [3.044, 0.348, -13.019], [1.385, 5.901, -13.014], [6.029, 4.6, -12.971], [2.438, 3.233, -12.821], [-0.077, 9.04, -12.75], [6.716, 1.662, -12.784], [3.975, 9.935, -12.832], [4.973, 7.44, -12.791], [7.936, 11.395, -11.899], [2.35, 8.436, -11.849], [5.899, 10.223, -11.452], [4.712, 0.617, -11.384], [4.495, 3.718, -11.286], [0.592, 1.695, -11.25], [7.49, 3.632, -11.256], [0.346, 7.192, -11.223], [6.089, 6.067, -11.02], [1.911, 4.79, -10.932], [4.367, 8.318, -10.469], [3.954, 5.731, -9.901], [2.872, 2.08, -9.868], [8.2, 5.312, -9.697], [4.161, 10.722, -9.57], [0.014, 10.598, -9.5], [6.005, 2.278, -9.604], [6.843, 8.323, -9.484], [1.905, 8.713, -9.257], [0.035, 11.852, -7.324], [4.1, 5.911, -7.322], [4.118, 11.75, -7.261], [8.228, 5.925, -7.188], [2.129, 1.401, -7.378], [6.213, 1.298, -7.228], [6.185, 7.272, -7.206], [2.003, 7.23, -7.165], [0.0, 10.478, -5.193], [6.231, 8.88, -5.193], [0.0, 4.557, -5.193], [6.231, 2.96, -5.193], [4.154, 10.478, -5.193], [2.077, 8.88, -5.193], [4.154, 4.557, -5.193], [2.077, 2.96, -5.193], [0.0, 0.0, -3.116], [6.231, 7.283, -3.116], [0.0, 5.92, -3.116], [6.231, 1.363, -3.116], [4.154, 0.0, -3.116], [2.077, 7.283, -3.116], [4.154, 5.92, -3.116], [2.077, 1.363, -3.116], [0.0, 10.478, -1.038], [6.231, 8.88, -1.038], [0.0, 4.557, -1.038], [6.231, 2.96, -1.038], [4.154, 10.478, -1.038], [2.077, 8.88, -1.038], [4.154, 4.557, -1.038], [2.077, 2.96, -1.038], [0.0, 0.0, 1.038], [6.231, 7.283, 1.038], [0.0, 5.92, 1.038], [6.231, 1.363, 1.038], [4.154, 0.0, 1.038], [2.077, 7.283, 1.038], [4.154, 5.92, 1.038], [2.077, 1.363, 1.038], [0.0, 10.478, 3.116], [6.231, 8.88, 3.116], [0.0, 4.557, 3.116], [6.231, 2.96, 3.116], [4.154, 10.478, 3.116], [2.077, 8.88, 3.116], [4.154, 4.557, 3.116], [2.077, 2.96, 3.116], [0.0, 0.0, 5.193], [6.231, 7.283, 5.193], [0.0, 5.92, 5.193], [6.231, 1.363, 5.193], [4.154, 0.0, 5.193], [2.077, 7.283, 5.193], [4.154, 5.92, 5.193], [2.077, 1.363, 5.193], [4.146, 10.382, 7.165], [0.009, 10.414, 7.184], [8.294, 4.578, 7.3], [4.16, 4.614, 7.332], [6.212, 3.017, 7.244], [2.088, 3.008, 7.288], [2.066, 8.812, 7.306], [6.243, 8.821, 7.319], [4.07, 11.915, 9.023], [0.024, 11.94, 9.069], [6.198, 1.343, 9.27], [8.248, 5.87, 9.431], [2.08, 7.154, 9.363], [4.229, 5.886, 9.507], [2.065, 1.463, 9.42], [6.24, 7.361, 9.513], [0.031, 10.641, 11.16], [3.781, 10.721, 11.252], [1.802, 8.454, 11.556], [6.255, 8.953, 11.662], [0.016, 4.781, 11.72], [4.379, 4.737, 11.811], [6.322, 1.509, 11.893], [2.501, 1.763, 12.17], [1.816, 10.964, 12.741], [2.195, 4.304, 12.81], [6.464, 3.891, 12.932], [3.916, 9.098, 13.06], [4.526, 11.882, 13.126], [0.083, 6.99, 13.025], [7.285, 11.255, 13.2], [4.462, 6.791, 13.281], [6.371, 7.965, 14.166], [2.24, 6.836, 14.222], [1.66, 9.279, 14.632], [7.837, 2.946, 14.713], [0.676, 12.002, 14.696], [4.227, 1.72, 14.748], [6.893, 5.565, 14.739], [5.436, 10.34, 14.762], [3.267, 4.317, 14.862], [1.81, 2.194, 15.579], [2.938, 11.407, 15.614], [6.565, 0.857, 15.618], [0.935, 4.831, 15.67], [4.624, 6.166, 15.689], [5.565, 3.542, 15.713], [7.694, 10.05, 15.745], [0.108, 7.445, 15.818], [3.836, 8.708, 15.837], [7.905, 2.877, 17.166], [6.14, 8.129, 17.122], [2.364, 6.808, 17.144], [0.583, 12.056, 17.157], [3.291, 4.167, 17.239], [5.178, 10.738, 17.209], [1.577, 9.403, 17.177], [4.253, 1.504, 17.209], [6.976, 5.517, 17.209], [5.622, 3.508, 18.431], [1.932, 2.195, 18.419], [6.574, 0.865, 18.417], [4.709, 6.164, 18.465], [0.997, 4.825, 18.438], [3.815, 8.764, 18.483], [0.099, 7.471, 18.417], [2.886, 11.41, 18.409], [7.519, 10.101, 18.408], [3.335, 4.179, 19.848], [7.948, 2.849, 19.814], [4.259, 1.54, 19.815], [2.405, 6.797, 19.757], [7.011, 5.488, 19.792], [1.494, 9.436, 19.786], [6.107, 8.118, 19.77], [0.562, 12.056, 19.79], [5.186, 10.732, 19.821], [1.023, 4.829, 21.067], [5.647, 3.509, 21.051], [1.945, 2.183, 21.054], [0.094, 7.475, 21.059], [4.691, 6.148, 21.106], [7.491, 10.08, 21.044], [3.788, 8.785, 21.136], [6.57, 0.872, 21.069], [2.875, 11.405, 21.07], [7.001, 5.505, 22.355], [3.32, 4.165, 22.479], [7.974, 2.855, 22.466], [6.054, 8.129, 22.433], [2.383, 6.804, 22.397], [5.197, 10.747, 22.48], [1.467, 9.439, 22.384], [4.281, 1.516, 22.432], [0.588, 12.081, 22.439]]}, "structure_relaxed_in_r2scan": {"lattice_angstrom": [[8.308, 0.0, 0.0], [0.0, 11.84, 0.0], [-3.987, -2.391, 39.079]], "species": ["Rh", "Rh", "Rh", "Rh", "Rh", "Rh", "Rh", "Rh", "Rh", "Rh", "Rh", "Rh", "Rh", "Rh", "Rh", "Rh", "Rh", "Rh", "As", "As", "As", "Ga", "As", "Ga", "Rh", "Ga", "Rh", "Ga", "Ga", "Rh", "Rh", "As", "Rh", "Rh", "Rh", "Rh", "Rh", "As", "In", "As", "Ga", "As", "In", "In", "In", "Ga", "Ga", "Ga", "Ga", "As", "As", "As", "As", "As", "In", "As", "In", "As", "In", "As", "In", "Ga", "As", "Ga", "As", "Ga", "As", "Ga", "As", "As", "In", "As", "In", "As", "In", "As", "In", "Ga", "As", "Ga", "As", "Ga", "As", "Ga", "As", "As", "In", "As", "In", "As", "In", "As", "In", "Ga", "As", "Ga", "As", "Ga", "As", "Ga", "As", "As", "As", "As", "As", "In", "In", "In", "In", "Ga", "Ga", "As", "Ga", "As", "Ga", "As", "As", "As", "As", "In", "In", "As", "As", "In", "In", "Rh", "Rh", "Rh", "Rh", "Rh", "As", "Rh", "As", "Rh", "Rh", "Ga", "As", "As", "Ga", "Ga", "Ga", "As", "Rh", "Rh", "Rh", "Rh", "Rh", "Rh", "Rh", "Rh", "Rh", "Rh", "Rh", "Rh", "Rh", "Rh", "Rh", "Rh", "Rh", "Rh", "Rh", "Rh", "Rh", "Rh", "Rh", "Rh", "Rh", "Rh", "Rh", "Rh", "Rh", "Rh", "Rh", "Rh", "Rh", "Rh", "Rh", "Rh", "Rh", "Rh", "Rh", "Rh", "Rh", "Rh", "Rh", "Rh", "Rh", "Rh", "Rh", "Rh", "Rh", "Rh", "Rh", "Rh", "Rh", "Rh"], "cartesian_positions_angstrom": [[2.262, 3.26, -15.376], [4.036, 9.848, -15.395], [5.05, 7.248, -15.363], [1.333, 5.902, -15.399], [7.793, 11.217, -15.325], [6.927, 1.933, -15.372], [5.968, 4.568, -15.384], [3.185, 0.649, -15.415], [0.347, 8.52, -15.342], [2.779, 7.833, -14.113], [5.475, 11.79, -14.081], [6.32, 9.293, -13.998], [4.604, 2.567, -13.979], [1.598, 10.41, -13.941], [0.01, 3.944, -13.95], [3.718, 5.248, -13.87], [7.334, 6.593, -13.862], [0.939, 1.34, -13.73], [3.078, 0.345, -13.05], [1.412, 5.867, -12.996], [6.021, 4.608, -12.963], [2.435, 3.234, -12.841], [-0.017, 8.978, -12.785], [6.723, 1.689, -12.844], [3.996, 9.917, -12.796], [5.013, 7.453, -12.778], [7.888, 11.35, -11.99], [2.39, 8.426, -11.814], [5.899, 10.196, -11.386], [4.729, 0.591, -11.381], [4.46, 3.709, -11.284], [0.572, 1.644, -11.291], [7.49, 3.606, -11.262], [0.414, 7.173, -11.19], [6.105, 6.048, -10.992], [1.904, 4.741, -10.887], [4.369, 8.292, -10.393], [3.97, 5.684, -9.878], [2.843, 2.073, -9.886], [8.172, 5.272, -9.667], [4.115, 10.731, -9.578], [0.015, 10.609, -9.535], [5.996, 2.278, -9.617], [6.903, 8.284, -9.502], [1.892, 8.708, -9.234], [0.011, 11.848, -7.344], [4.104, 5.907, -7.343], [4.091, 11.762, -7.273], [8.209, 5.901, -7.212], [2.099, 1.414, -7.375], [6.195, 1.306, -7.23], [6.177, 7.282, -7.205], [1.992, 7.21, -7.151], [0.0, 10.478, -5.193], [6.231, 8.88, -5.193], [0.0, 4.557, -5.193], [6.231, 2.96, -5.193], [4.154, 10.478, -5.193], [2.077, 8.88, -5.193], [4.154, 4.557, -5.193], [2.077, 2.96, -5.193], [0.0, 0.0, -3.116], [6.231, 7.283, -3.116], [0.0, 5.92, -3.116], [6.231, 1.363, -3.116], [4.154, 0.0, -3.116], [2.077, 7.283, -3.116], [4.154, 5.92, -3.116], [2.077, 1.363, -3.116], [0.0, 10.478, -1.038], [6.231, 8.88, -1.038], [0.0, 4.557, -1.038], [6.231, 2.96, -1.038], [4.154, 10.478, -1.038], [2.077, 8.88, -1.038], [4.154, 4.557, -1.038], [2.077, 2.96, -1.038], [0.0, 0.0, 1.038], [6.231, 7.283, 1.038], [0.0, 5.92, 1.038], [6.231, 1.363, 1.038], [4.154, 0.0, 1.038], [2.077, 7.283, 1.038], [4.154, 5.92, 1.038], [2.077, 1.363, 1.038], [0.0, 10.478, 3.116], [6.231, 8.88, 3.116], [0.0, 4.557, 3.116], [6.231, 2.96, 3.116], [4.154, 10.478, 3.116], [2.077, 8.88, 3.116], [4.154, 4.557, 3.116], [2.077, 2.96, 3.116], [0.0, 0.0, 5.193], [6.231, 7.283, 5.193], [0.0, 5.92, 5.193], [6.231, 1.363, 5.193], [4.154, 0.0, 5.193], [2.077, 7.283, 5.193], [4.154, 5.92, 5.193], [2.077, 1.363, 5.193], [4.141, 10.387, 7.171], [0.006, 10.414, 7.18], [8.285, 4.585, 7.291], [4.155, 4.624, 7.327], [6.204, 3.017, 7.244], [2.083, 3.017, 7.28], [2.064, 8.813, 7.308], [6.238, 8.822, 7.33], [4.045, 11.929, 9.029], [0.016, 11.95, 9.062], [6.186, 1.343, 9.258], [8.226, 5.858, 9.445], [2.061, 7.151, 9.364], [4.214, 5.891, 9.523], [2.052, 1.487, 9.402], [6.226, 7.369, 9.532], [0.02, 10.641, 11.134], [3.723, 10.706, 11.234], [1.772, 8.448, 11.573], [6.283, 8.951, 11.718], [0.016, 4.738, 11.714], [4.331, 4.746, 11.818], [6.306, 1.527, 11.898], [2.473, 1.782, 12.192], [1.805, 10.985, 12.749], [2.16, 4.299, 12.908], [6.428, 3.901, 12.948], [3.895, 9.086, 13.066], [4.532, 11.851, 13.101], [0.07, 6.942, 13.0], [7.298, 11.284, 13.178], [4.442, 6.783, 13.28], [6.344, 7.956, 14.21], [2.22, 6.836, 14.252], [1.659, 9.272, 14.652], [7.824, 2.96, 14.726], [0.679, 11.981, 14.725], [4.244, 1.68, 14.744], [6.937, 5.574, 14.782], [5.436, 10.337, 14.747], [3.345, 4.246, 14.894], [1.804, 2.213, 15.457], [2.977, 11.393, 15.604], [6.551, 0.841, 15.59], [0.967, 4.841, 15.707], [4.632, 6.157, 15.69], [5.588, 3.519, 15.723], [7.668, 10.051, 15.762], [0.12, 7.45, 15.855], [3.863, 8.699, 15.82], [7.926, 2.89, 17.167], [6.139, 8.106, 17.115], [2.362, 6.806, 17.127], [0.627, 12.047, 17.142], [3.304, 4.165, 17.24], [5.204, 10.744, 17.191], [1.595, 9.411, 17.17], [4.259, 1.508, 17.201], [6.98, 5.504, 17.22], [5.622, 3.505, 18.466], [1.943, 2.192, 18.45], [6.575, 0.868, 18.42], [4.715, 6.164, 18.473], [1.009, 4.812, 18.46], [3.829, 8.766, 18.479], [0.11, 7.465, 18.442], [2.907, 11.406, 18.421], [7.538, 10.09, 18.413], [3.341, 4.18, 19.846], [7.96, 2.849, 19.809], [4.281, 1.537, 19.806], [2.422, 6.79, 19.756], [7.026, 5.481, 19.81], [1.514, 9.429, 19.788], [6.115, 8.121, 19.758], [0.566, 12.066, 19.77], [5.185, 10.728, 19.8], [1.031, 4.836, 21.08], [5.672, 3.512, 21.072], [1.96, 2.173, 21.064], [0.094, 7.472, 21.074], [4.697, 6.142, 21.109], [7.5, 10.078, 21.033], [3.79, 8.786, 21.142], [6.586, 0.864, 21.059], [2.878, 11.402, 21.066], [7.014, 5.497, 22.37], [3.331, 4.162, 22.461], [7.982, 2.858, 22.444], [6.063, 8.114, 22.402], [2.388, 6.819, 22.392], [5.208, 10.752, 22.43], [1.481, 9.431, 22.386], [4.282, 1.522, 22.414], [0.588, 12.06, 22.411]]}}, {"contact_face": "(110)", "contact_strains_percent": [-4.6, -5.3], "area_angstrom2": 73.8, "formula": "As40Ga22In18Rh71", "electron_barrier_eV": -0.11, "hole_barrier_eV": 0.63, "interface_energy_J_per_m2": -0.82, "rough_electron_barriers_at_the_semiconductors_upper_and_lower_faces_from_the_field_in_its_middle_eV": [-0.32, 0.09], "depth_of_the_deepest_atom_whose_bonding_differs_from_the_bulks_angstrom": 4.2, "k_mesh": [4, 4, 1], "largest_force_eV_per_angstrom": 0.063, "relaxation_settled": true, "thickest_mixed_layer_angstrom": 5.9, "contact_atoms": 71, "contact_atoms_over_3.6_angstrom_from_the_semiconductors": 11, "structure_from_the_learned_potential": {"lattice_angstrom": [[4.154, 5.92, 0.0], [-8.308, 5.92, 0.0], [0.692, 0.532, 38.388]], "species": ["Rh", "Ga", "Rh", "Rh", "Rh", "Rh", "Rh", "Rh", "Rh", "Ga", "Rh", "As", "As", "As", "Rh", "Rh", "Rh", "Rh", "Rh", "Ga", "Rh", "Rh", "As", "Rh", "Rh", "Rh", "As", "Rh", "In", "Rh", "Rh", "As", "As", "In", "In", "Ga", "Ga", "As", "Ga", "As", "As", "As", "In", "As", "In", "As", "In", "Ga", "As", "Ga", "As", "Ga", "As", "As", "In", "As", "In", "As", "In", "Ga", "As", "Ga", "As", "Ga", "As", "As", "In", "As", "In", "As", "In", "Ga", "As", "Ga", "As", "Ga", "As", "As", "As", "As", "In", "In", "In", "Ga", "Ga", "Ga", "As", "As", "As", "As", "As", "Rh", "In", "Rh", "Rh", "Rh", "Rh", "Rh", "In", "In", "As", "Rh", "Rh", "Ga", "As", "Rh", "Ga", "Rh", "Rh", "Rh", "Rh", "Rh", "As", "Rh", "As", "Rh", "Rh", "Ga", "Ga", "Rh", "Rh", "Rh", "Rh", "Rh", "Rh", "Rh", "Rh", "Rh", "Rh", "Rh", "Rh", "Rh", "Rh", "Rh", "Rh", "Rh", "Rh", "Rh", "Rh", "Rh", "Rh", "Rh", "Rh", "Rh", "Rh", "Rh", "Rh", "Rh", "Rh", "Rh", "Rh"], "cartesian_positions_angstrom": [[-1.126, 5.662, -15.445], [-5.05, 8.604, -15.666], [-3.252, 7.046, -15.083], [-2.908, 2.854, -15.102], [3.245, 7.158, -15.294], [-0.725, 10.455, -14.69], [1.069, 3.974, -15.222], [-6.762, 6.407, -14.779], [-4.664, 10.71, -14.131], [1.136, 6.09, -13.999], [-0.876, 7.603, -13.567], [0.26, 2.457, -13.51], [-2.48, 10.398, -13.118], [-3.317, 3.911, -12.923], [-0.952, 4.479, -13.228], [-5.654, 8.343, -13.252], [-3.657, 6.298, -12.608], [-1.93, 1.842, -12.652], [-7.754, 6.429, -12.07], [2.696, 4.797, -11.761], [-3.484, 8.932, -11.567], [0.463, 5.944, -11.371], [-1.78, 7.126, -11.322], [0.16, 8.615, -10.99], [-5.615, 4.991, -10.899], [0.879, 3.117, -11.041], [-5.563, 7.34, -11.108], [-1.966, 4.698, -10.709], [2.629, 7.456, -10.038], [-3.663, 6.755, -9.667], [-4.076, 11.129, -9.721], [-0.004, 4.643, -9.419], [-3.849, 4.341, -9.226], [-2.422, 9.224, -9.022], [-5.645, 9.224, -8.935], [-4.266, 11.715, -7.36], [-4.19, 6.003, -7.155], [2.127, 7.368, -7.371], [0.133, 5.951, -7.22], [-2.037, 7.24, -7.344], [-6.282, 7.276, -7.271], [-4.154, 4.557, -5.193], [-2.077, 8.88, -5.193], [-4.154, 10.478, -5.193], [-6.231, 8.88, -5.193], [0.0, 4.557, -5.193], [-2.077, 2.96, -5.193], [-4.154, 5.92, -3.116], [-2.077, 7.283, -3.116], [-8.308, 5.92, -3.116], [-6.231, 7.283, -3.116], [0.0, 5.92, -3.116], [2.077, 7.283, -3.116], [-4.154, 4.557, -1.038], [-2.077, 8.88, -1.038], [-4.154, 10.478, -1.038], [-6.231, 8.88, -1.038], [0.0, 4.557, -1.038], [-2.077, 2.96, -1.038], [-4.154, 5.92, 1.038], [-2.077, 7.283, 1.038], [-8.308, 5.92, 1.038], [-6.231, 7.283, 1.038], [0.0, 5.92, 1.038], [2.077, 7.283, 1.038], [-4.154, 4.557, 3.116], [-2.077, 8.88, 3.116], [-4.154, 10.478, 3.116], [-6.231, 8.88, 3.116], [0.0, 4.557, 3.116], [-2.077, 2.96, 3.116], [-4.154, 5.92, 5.193], [-2.077, 7.283, 5.193], [-8.308, 5.92, 5.193], [-6.231, 7.283, 5.193], [0.0, 5.92, 5.193], [2.077, 7.283, 5.193], [0.019, 4.459, 7.16], [-4.122, 10.505, 7.249], [-4.185, 4.542, 7.284], [-6.148, 8.863, 7.265], [-2.135, 2.928, 7.298], [-2.084, 8.813, 7.375], [-4.172, 11.993, 9.212], [0.125, 5.606, 9.238], [-4.153, 5.856, 9.363], [-6.146, 7.347, 9.499], [-2.151, 7.319, 9.611], [2.05, 7.506, 9.684], [0.52, 3.696, 10.79], [-3.753, 10.13, 10.854], [-0.084, 7.231, 10.953], [-4.092, 3.924, 11.271], [2.288, 5.552, 11.279], [-5.599, 8.71, 11.451], [-5.876, 5.819, 11.49], [-1.735, 2.791, 11.704], [-2.604, 8.226, 11.831], [-1.568, 5.494, 12.519], [0.187, 1.156, 12.541], [-4.556, 7.179, 13.065], [0.55, 3.785, 13.126], [-3.777, 10.433, 13.177], [0.779, 7.638, 13.358], [-1.652, 9.417, 13.772], [-3.96, 4.96, 13.954], [2.255, 5.308, 13.916], [-2.574, 7.295, 14.574], [-1.686, 3.085, 14.681], [-6.487, 6.346, 14.617], [-5.28, 8.873, 14.712], [-0.078, 5.797, 14.825], [0.671, 2.481, 15.225], [-0.216, 8.453, 15.672], [-2.295, 5.13, 15.817], [-2.526, 9.875, 15.932], [-4.645, 11.385, 15.944], [1.704, 6.95, 16.211], [-4.57, 6.949, 16.077], [1.325, 4.246, 16.766], [-4.462, 4.774, 17.18], [-0.309, 1.938, 17.319], [-2.46, 7.629, 17.298], [-6.633, 6.214, 17.356], [-2.413, 3.351, 17.5], [-4.636, 9.148, 17.335], [-0.464, 6.091, 17.412], [-2.48, 9.87, 18.656], [-4.516, 6.971, 18.81], [-4.618, 11.384, 18.679], [-6.588, 8.482, 18.82], [1.657, 6.907, 18.778], [-0.34, 4.054, 18.94], [-0.404, 8.401, 18.701], [-2.482, 5.54, 18.992], [-4.484, 9.238, 20.141], [-6.656, 6.131, 20.101], [1.75, 4.815, 20.323], [-0.442, 1.713, 20.17], [-0.345, 6.348, 20.288], [-2.527, 3.186, 20.274], [-2.337, 7.952, 20.528], [-4.643, 4.576, 20.168], [-6.601, 8.372, 21.455], [-4.467, 11.429, 21.644], [-0.357, 3.967, 21.602], [1.731, 6.991, 21.809], [-2.49, 5.428, 21.626], [-0.33, 8.633, 22.104], [-4.561, 6.83, 21.543], [-2.17, 10.416, 22.182]]}, "structure_relaxed_in_r2scan": {"lattice_angstrom": [[4.154, 5.92, 0.0], [-8.308, 5.92, 0.0], [0.653, 0.5, 38.365]], "species": ["Rh", "Ga", "Rh", "Rh", "Rh", "Rh", "Rh", "Rh", "Rh", "Ga", "Rh", "As", "As", "As", "Rh", "Rh", "Rh", "Rh", "Rh", "Ga", "Rh", "Rh", "As", "Rh", "Rh", "Rh", "As", "Rh", "In", "Rh", "Rh", "As", "As", "In", "In", "Ga", "Ga", "As", "Ga", "As", "As", "As", "In", "As", "In", "As", "In", "Ga", "As", "Ga", "As", "Ga", "As", "As", "In", "As", "In", "As", "In", "Ga", "As", "Ga", "As", "Ga", "As", "As", "In", "As", "In", "As", "In", "Ga", "As", "Ga", "As", "Ga", "As", "As", "As", "As", "In", "In", "In", "Ga", "Ga", "Ga", "As", "As", "As", "As", "As", "Rh", "In", "Rh", "Rh", "Rh", "Rh", "Rh", "In", "In", "As", "Rh", "Rh", "Ga", "As", "Rh", "Ga", "Rh", "Rh", "Rh", "Rh", "Rh", "As", "Rh", "As", "Rh", "Rh", "Ga", "Ga", "Rh", "Rh", "Rh", "Rh", "Rh", "Rh", "Rh", "Rh", "Rh", "Rh", "Rh", "Rh", "Rh", "Rh", "Rh", "Rh", "Rh", "Rh", "Rh", "Rh", "Rh", "Rh", "Rh", "Rh", "Rh", "Rh", "Rh", "Rh", "Rh", "Rh", "Rh", "Rh"], "cartesian_positions_angstrom": [[-1.085, 5.687, -15.438], [-5.069, 8.618, -15.631], [-3.233, 7.042, -15.128], [-2.881, 2.867, -15.067], [3.281, 7.199, -15.24], [-0.771, 10.384, -14.786], [1.08, 4.009, -15.212], [-6.767, 6.342, -14.814], [-4.675, 10.722, -14.084], [1.121, 6.151, -14.006], [-0.932, 7.643, -13.593], [0.292, 2.494, -13.488], [-2.469, 10.379, -13.152], [-3.344, 3.905, -12.936], [-0.965, 4.494, -13.258], [-5.654, 8.262, -13.228], [-3.599, 6.282, -12.668], [-1.878, 1.856, -12.642], [-7.733, 6.377, -12.039], [2.696, 4.694, -11.757], [-3.443, 8.918, -11.604], [0.509, 5.9, -11.392], [-1.736, 7.113, -11.344], [0.215, 8.57, -10.996], [-5.571, 4.914, -10.913], [0.856, 3.061, -11.02], [-5.562, 7.278, -11.077], [-1.897, 4.689, -10.755], [2.638, 7.385, -10.02], [-3.652, 6.689, -9.732], [-4.09, 11.062, -9.729], [0.032, 4.636, -9.417], [-3.782, 4.299, -9.228], [-2.406, 9.188, -9.063], [-5.643, 9.16, -8.92], [-4.29, 11.702, -7.386], [-4.204, 6.022, -7.196], [2.114, 7.368, -7.345], [0.12, 5.964, -7.231], [-2.039, 7.248, -7.333], [-6.313, 7.253, -7.233], [-4.154, 4.557, -5.193], [-2.077, 8.88, -5.193], [-4.154, 10.478, -5.193], [-6.231, 8.88, -5.193], [0.0, 4.557, -5.193], [-2.077, 2.96, -5.193], [-4.154, 5.92, -3.116], [-2.077, 7.283, -3.116], [-8.308, 5.92, -3.116], [-6.231, 7.283, -3.116], [0.0, 5.92, -3.116], [2.077, 7.283, -3.116], [-4.154, 4.557, -1.038], [-2.077, 8.88, -1.038], [-4.154, 10.478, -1.038], [-6.231, 8.88, -1.038], [0.0, 4.557, -1.038], [-2.077, 2.96, -1.038], [-4.154, 5.92, 1.038], [-2.077, 7.283, 1.038], [-8.308, 5.92, 1.038], [-6.231, 7.283, 1.038], [0.0, 5.92, 1.038], [2.077, 7.283, 1.038], [-4.154, 4.557, 3.116], [-2.077, 8.88, 3.116], [-4.154, 10.478, 3.116], [-6.231, 8.88, 3.116], [0.0, 4.557, 3.116], [-2.077, 2.96, 3.116], [-4.154, 5.92, 5.193], [-2.077, 7.283, 5.193], [-8.308, 5.92, 5.193], [-6.231, 7.283, 5.193], [0.0, 5.92, 5.193], [2.077, 7.283, 5.193], [-0.0, 4.477, 7.153], [-4.104, 10.515, 7.24], [-4.192, 4.562, 7.283], [-6.15, 8.9, 7.242], [-2.146, 2.926, 7.3], [-2.072, 8.804, 7.392], [-4.224, 11.989, 9.236], [0.09, 5.583, 9.268], [-4.2, 5.858, 9.4], [-6.208, 7.424, 9.463], [-2.157, 7.31, 9.624], [2.008, 7.58, 9.723], [0.604, 3.681, 10.733], [-3.63, 10.104, 10.811], [-0.105, 7.221, 10.99], [-4.174, 3.938, 11.314], [2.297, 5.583, 11.176], [-5.49, 8.734, 11.456], [-5.971, 5.892, 11.404], [-1.782, 2.82, 11.761], [-2.569, 8.193, 11.865], [-1.552, 5.457, 12.577], [0.114, 1.144, 12.608], [-4.584, 7.153, 13.081], [0.568, 3.727, 13.08], [-3.764, 10.435, 13.137], [0.783, 7.7, 13.409], [-1.69, 9.411, 13.837], [-3.97, 4.921, 13.988], [2.258, 5.276, 13.857], [-2.547, 7.246, 14.589], [-1.656, 3.125, 14.711], [-6.47, 6.349, 14.627], [-5.24, 8.885, 14.708], [-0.003, 5.809, 14.807], [0.733, 2.549, 15.268], [-0.215, 8.438, 15.727], [-2.299, 5.162, 15.883], [-2.509, 9.891, 15.978], [-4.623, 11.402, 15.896], [1.735, 6.962, 16.234], [-4.573, 6.944, 16.113], [1.367, 4.307, 16.848], [-4.464, 4.774, 17.264], [-0.28, 1.95, 17.322], [-2.471, 7.618, 17.326], [-6.621, 6.214, 17.373], [-2.384, 3.368, 17.484], [-4.614, 9.148, 17.318], [-0.469, 6.075, 17.38], [-2.468, 9.861, 18.672], [-4.511, 6.982, 18.86], [-4.622, 11.38, 18.645], [-6.577, 8.471, 18.84], [1.657, 6.901, 18.775], [-0.343, 4.046, 18.956], [-0.383, 8.389, 18.701], [-2.454, 5.558, 19.005], [-4.471, 9.264, 20.144], [-6.663, 6.113, 20.115], [1.768, 4.814, 20.323], [-0.431, 1.694, 20.167], [-0.335, 6.338, 20.306], [-2.516, 3.171, 20.25], [-2.358, 7.898, 20.464], [-4.608, 4.604, 20.158], [-6.599, 8.374, 21.442], [-4.47, 11.441, 21.671], [-0.363, 3.948, 21.608], [1.744, 6.983, 21.775], [-2.48, 5.405, 21.609], [-0.309, 8.601, 22.021], [-4.553, 6.842, 21.536], [-2.227, 10.28, 22.111]]}}, {"contact_face": "(110)", "contact_strains_percent": [3.9, 3.1], "area_angstrom2": 98.4, "formula": "As49Ga25In24Rh86", "electron_barrier_eV": -0.0, "hole_barrier_eV": 0.52, "interface_energy_J_per_m2": 0.14, "rough_electron_barriers_at_the_semiconductors_upper_and_lower_faces_from_the_field_in_its_middle_eV": [0.06, -0.06], "depth_of_the_deepest_atom_whose_bonding_differs_from_the_bulks_angstrom": 4.2, "k_mesh": [4, 2, 1], "largest_force_eV_per_angstrom": 0.093, "relaxation_settled": true, "thickest_mixed_layer_angstrom": 4.0, "contact_atoms": 86, "contact_atoms_over_3.6_angstrom_from_the_semiconductors": 38, "structure_from_the_learned_potential": {"lattice_angstrom": [[8.308, 0.0, 0.0], [0.0, 11.84, 0.0], [0.938, -4.955, 36.229]], "species": ["Rh", "Rh", "Rh", "Rh", "Rh", "Rh", "Rh", "Rh", "Rh", "Ga", "Rh", "Rh", "Rh", "Rh", "Rh", "Rh", "Rh", "Rh", "Ga", "As", "As", "Ga", "Ga", "As", "Rh", "Rh", "Rh", "As", "Rh", "Rh", "As", "In", "Rh", "As", "Rh", "As", "Rh", "As", "In", "In", "As", "In", "As", "Ga", "Ga", "As", "Ga", "Ga", "As", "As", "As", "In", "As", "In", "As", "In", "As", "In", "Ga", "As", "Ga", "As", "Ga", "As", "Ga", "As", "As", "In", "As", "In", "As", "In", "As", "In", "Ga", "As", "Ga", "As", "Ga", "As", "Ga", "As", "As", "In", "As", "In", "As", "In", "As", "In", "Ga", "As", "Ga", "As", "Ga", "As", "Ga", "As", "As", "As", "As", "As", "In", "In", "In", "In", "Ga", "Ga", "Ga", "Ga", "As", "As", "As", "Ga", "Rh", "In", "Rh", "Rh", "As", "As", "As", "Rh", "Rh", "In", "Rh", "In", "In", "As", "Rh", "As", "Rh", "Rh", "Rh", "Rh", "Rh", "Rh", "Rh", "Rh", "Rh", "Rh", "Rh", "Rh", "Rh", "Rh", "Rh", "Rh", "Rh", "Rh", "Rh", "Rh", "Rh", "Rh", "Rh", "Rh", "Rh", "Rh", "Rh", "Rh", "Rh", "Rh", "Rh", "Rh", "Rh", "Rh", "Rh", "Rh", "Rh", "Rh", "Rh", "Rh", "Rh", "Rh", "Rh", "Rh", "Rh", "Rh", "Rh", "Rh", "Rh", "Rh", "Rh", "Rh", "Rh", "Rh"], "cartesian_positions_angstrom": [[7.549, 1.839, -14.866], [2.179, 1.887, -14.799], [4.911, 5.821, -14.734], [2.219, 9.683, -14.715], [2.109, 5.845, -14.775], [4.937, 9.739, -14.757], [4.862, 1.865, -14.714], [7.672, 5.712, -14.697], [7.673, 9.867, -14.637], [6.343, 7.793, -13.584], [6.278, 3.79, -13.456], [3.455, 3.925, -13.384], [3.471, 11.719, -13.313], [0.621, 7.661, -13.284], [0.701, 3.572, -13.296], [6.233, 11.824, -13.288], [0.643, 0.397, -13.167], [3.748, 7.624, -13.086], [1.061, 9.939, -12.563], [4.573, 9.81, -12.389], [2.387, 1.764, -12.212], [1.871, 5.653, -12.343], [5.09, 5.497, -12.147], [7.354, 2.037, -12.188], [4.787, 2.129, -11.872], [7.583, 5.15, -11.467], [6.956, 9.588, -11.649], [7.935, 7.449, -11.11], [2.121, 11.329, -10.864], [2.196, 3.698, -10.755], [3.723, 7.096, -10.643], [5.888, 11.932, -10.483], [1.471, 6.402, -10.028], [4.425, 3.547, -9.915], [6.725, 2.667, -9.804], [0.007, 10.757, -9.541], [5.401, 5.63, -9.608], [0.179, 4.353, -9.373], [5.689, 8.689, -9.47], [0.978, 1.598, -9.584], [3.921, 10.741, -9.148], [1.903, 8.943, -9.319], [6.276, 1.577, -7.489], [4.296, 5.835, -7.33], [0.132, 5.869, -7.26], [6.374, 7.257, -7.364], [8.211, 11.895, -7.128], [4.174, 12.026, -7.118], [2.197, 7.218, -7.286], [2.027, 1.361, -7.194], [0.0, 10.478, -5.193], [6.231, 8.88, -5.193], [0.0, 4.557, -5.193], [6.231, 2.96, -5.193], [4.154, 10.478, -5.193], [2.077, 8.88, -5.193], [4.154, 4.557, -5.193], [2.077, 2.96, -5.193], [0.0, 0.0, -3.116], [6.231, 7.283, -3.116], [0.0, 5.92, -3.116], [6.231, 1.363, -3.116], [4.154, 0.0, -3.116], [2.077, 7.283, -3.116], [4.154, 5.92, -3.116], [2.077, 1.363, -3.116], [0.0, 10.478, -1.038], [6.231, 8.88, -1.038], [0.0, 4.557, -1.038], [6.231, 2.96, -1.038], [4.154, 10.478, -1.038], [2.077, 8.88, -1.038], [4.154, 4.557, -1.038], [2.077, 2.96, -1.038], [0.0, 0.0, 1.038], [6.231, 7.283, 1.038], [0.0, 5.92, 1.038], [6.231, 1.363, 1.038], [4.154, 0.0, 1.038], [2.077, 7.283, 1.038], [4.154, 5.92, 1.038], [2.077, 1.363, 1.038], [0.0, 10.478, 3.116], [6.231, 8.88, 3.116], [0.0, 4.557, 3.116], [6.231, 2.96, 3.116], [4.154, 10.478, 3.116], [2.077, 8.88, 3.116], [4.154, 4.557, 3.116], [2.077, 2.96, 3.116], [0.0, 0.0, 5.193], [6.231, 7.283, 5.193], [0.0, 5.92, 5.193], [6.231, 1.363, 5.193], [4.154, 0.0, 5.193], [2.077, 7.283, 5.193], [4.154, 5.92, 5.193], [2.077, 1.363, 5.193], [0.014, 4.458, 7.115], [0.049, 10.467, 7.169], [4.244, 10.433, 7.279], [3.964, 4.593, 7.362], [6.083, 3.08, 7.229], [2.117, 8.92, 7.23], [6.337, 8.85, 7.252], [1.994, 2.716, 7.501], [0.226, 5.987, 8.97], [4.211, 6.042, 9.425], [5.138, 11.047, 9.495], [0.242, 10.825, 9.62], [6.46, 7.246, 9.374], [5.42, 1.726, 9.459], [2.14, 7.497, 9.493], [0.336, 2.005, 9.791], [2.564, 10.068, 10.186], [2.773, 0.903, 10.321], [6.571, 9.383, 10.704], [7.004, 0.48, 10.806], [0.608, 4.338, 10.839], [4.323, 8.811, 11.381], [4.07, 4.378, 11.571], [4.698, 2.123, 11.741], [4.526, 11.095, 12.022], [1.711, 6.912, 12.171], [2.055, 2.888, 12.14], [7.061, 6.827, 12.171], [7.232, 2.763, 12.269], [1.882, 10.646, 12.45], [4.374, 6.676, 12.346], [7.082, 10.715, 12.64], [0.413, 0.692, 13.343], [0.291, 4.851, 13.326], [0.285, 8.87, 13.448], [5.751, 4.689, 13.524], [5.8, 8.781, 13.566], [3.087, 8.832, 13.566], [3.099, 0.856, 13.594], [2.988, 4.814, 13.728], [5.872, 0.809, 13.718], [1.664, 2.792, 14.846], [4.429, 2.812, 14.918], [7.196, 6.764, 14.926], [4.434, 6.735, 14.975], [1.679, 6.817, 14.969], [7.229, 2.82, 14.968], [1.732, 10.708, 14.986], [4.45, 10.759, 14.976], [7.226, 10.715, 15.033], [0.294, 8.728, 16.202], [0.3, 4.829, 16.164], [0.307, 0.843, 16.219], [5.834, 8.735, 16.243], [5.848, 4.78, 16.188], [5.842, 0.875, 16.276], [3.091, 8.739, 16.247], [3.05, 4.8, 16.298], [3.045, 0.868, 16.218], [7.212, 6.762, 17.56], [7.245, 2.846, 17.535], [7.209, 10.714, 17.615], [4.464, 6.748, 17.566], [4.432, 2.833, 17.552], [4.452, 10.739, 17.563], [1.69, 6.766, 17.591], [1.664, 2.837, 17.522], [1.68, 10.702, 17.59], [5.835, 4.77, 18.817], [5.833, 0.892, 18.885], [5.823, 8.731, 18.878], [3.047, 4.79, 18.899], [3.047, 0.869, 18.838], [3.078, 8.741, 18.861], [0.301, 4.823, 18.903], [0.297, 0.842, 18.877], [0.296, 8.73, 18.81], [4.447, 2.811, 20.225], [4.425, 10.744, 20.193], [4.426, 6.754, 20.211], [1.675, 2.851, 20.208], [1.668, 10.697, 20.208], [1.706, 6.797, 20.237], [7.257, 2.825, 20.142], [7.17, 10.744, 20.189], [7.193, 6.745, 20.194]]}, "structure_relaxed_in_r2scan": {"lattice_angstrom": [[8.308, 0.0, 0.0], [0.0, 11.84, 0.0], [0.92, -5.029, 36.272]], "species": ["Rh", "Rh", "Rh", "Rh", "Rh", "Rh", "Rh", "Rh", "Rh", "Ga", "Rh", "Rh", "Rh", "Rh", "Rh", "Rh", "Rh", "Rh", "Ga", "As", "As", "Ga", "Ga", "As", "Rh", "Rh", "Rh", "As", "Rh", "Rh", "As", "In", "Rh", "As", "Rh", "As", "Rh", "As", "In", "In", "As", "In", "As", "Ga", "Ga", "As", "Ga", "Ga", "As", "As", "As", "In", "As", "In", "As", "In", "As", "In", "Ga", "As", "Ga", "As", "Ga", "As", "Ga", "As", "As", "In", "As", "In", "As", "In", "As", "In", "Ga", "As", "Ga", "As", "Ga", "As", "Ga", "As", "As", "In", "As", "In", "As", "In", "As", "In", "Ga", "As", "Ga", "As", "Ga", "As", "Ga", "As", "As", "As", "As", "As", "In", "In", "In", "In", "Ga", "Ga", "Ga", "Ga", "As", "As", "As", "Ga", "Rh", "In", "Rh", "Rh", "As", "As", "As", "Rh", "Rh", "In", "Rh", "In", "In", "As", "Rh", "As", "Rh", "Rh", "Rh", "Rh", "Rh", "Rh", "Rh", "Rh", "Rh", "Rh", "Rh", "Rh", "Rh", "Rh", "Rh", "Rh", "Rh", "Rh", "Rh", "Rh", "Rh", "Rh", "Rh", "Rh", "Rh", "Rh", "Rh", "Rh", "Rh", "Rh", "Rh", "Rh", "Rh", "Rh", "Rh", "Rh", "Rh", "Rh", "Rh", "Rh", "Rh", "Rh", "Rh", "Rh", "Rh", "Rh", "Rh", "Rh", "Rh", "Rh", "Rh", "Rh", "Rh", "Rh"], "cartesian_positions_angstrom": [[7.591, 1.936, -14.835], [2.18, 1.96, -14.802], [4.938, 5.892, -14.71], [2.196, 9.79, -14.714], [2.132, 5.911, -14.738], [4.957, 9.838, -14.768], [4.9, 1.94, -14.715], [7.693, 5.832, -14.706], [7.714, 9.897, -14.681], [6.378, 7.889, -13.609], [6.314, 3.886, -13.473], [3.49, 3.982, -13.319], [3.521, 11.756, -13.341], [0.668, 7.806, -13.319], [0.741, 3.718, -13.327], [6.291, 11.818, -13.326], [0.716, 0.408, -13.222], [3.73, 7.707, -13.086], [1.199, 10.019, -12.469], [4.676, 9.843, -12.41], [2.415, 1.894, -12.255], [1.956, 5.842, -12.295], [5.172, 5.618, -12.165], [7.412, 2.069, -12.232], [4.905, 2.072, -12.023], [7.685, 5.385, -11.612], [7.04, 9.684, -11.554], [8.126, 7.604, -11.091], [2.225, 11.59, -10.884], [1.97, 3.829, -10.788], [3.8, 7.038, -10.567], [5.887, 11.924, -10.485], [1.511, 6.449, -9.832], [4.232, 3.435, -10.092], [6.552, 2.538, -9.697], [0.181, 10.808, -9.613], [5.504, 5.321, -9.65], [-0.215, 4.466, -9.425], [5.677, 8.683, -9.5], [0.883, 1.738, -9.598], [3.857, 10.732, -9.154], [1.909, 8.948, -9.005], [6.221, 1.528, -7.447], [4.395, 5.711, -7.434], [0.036, 5.87, -7.304], [6.335, 7.321, -7.332], [8.19, 11.873, -7.164], [4.112, 12.018, -7.124], [2.225, 7.012, -7.227], [1.965, 1.383, -7.207], [0.0, 10.478, -5.193], [6.231, 8.88, -5.193], [0.0, 4.557, -5.193], [6.231, 2.96, -5.193], [4.154, 10.478, -5.193], [2.077, 8.88, -5.193], [4.154, 4.557, -5.193], [2.077, 2.96, -5.193], [0.0, 0.0, -3.116], [6.231, 7.283, -3.116], [0.0, 5.92, -3.116], [6.231, 1.363, -3.116], [4.154, 0.0, -3.116], [2.077, 7.283, -3.116], [4.154, 5.92, -3.116], [2.077, 1.363, -3.116], [0.0, 10.478, -1.038], [6.231, 8.88, -1.038], [0.0, 4.557, -1.038], [6.231, 2.96, -1.038], [4.154, 10.478, -1.038], [2.077, 8.88, -1.038], [4.154, 4.557, -1.038], [2.077, 2.96, -1.038], [0.0, 0.0, 1.038], [6.231, 7.283, 1.038], [0.0, 5.92, 1.038], [6.231, 1.363, 1.038], [4.154, 0.0, 1.038], [2.077, 7.283, 1.038], [4.154, 5.92, 1.038], [2.077, 1.363, 1.038], [0.0, 10.478, 3.116], [6.231, 8.88, 3.116], [0.0, 4.557, 3.116], [6.231, 2.96, 3.116], [4.154, 10.478, 3.116], [2.077, 8.88, 3.116], [4.154, 4.557, 3.116], [2.077, 2.96, 3.116], [0.0, 0.0, 5.193], [6.231, 7.283, 5.193], [0.0, 5.92, 5.193], [6.231, 1.363, 5.193], [4.154, 0.0, 5.193], [2.077, 7.283, 5.193], [4.154, 5.92, 5.193], [2.077, 1.363, 5.193], [-0.002, 4.492, 7.126], [0.091, 10.48, 7.181], [4.29, 10.429, 7.26], [3.95, 4.594, 7.36], [6.079, 3.09, 7.241], [2.159, 8.924, 7.228], [6.38, 8.862, 7.2], [1.944, 2.721, 7.522], [0.194, 6.013, 9.002], [4.229, 6.057, 9.436], [5.074, 11.012, 9.557], [0.207, 10.778, 9.656], [6.446, 7.317, 9.341], [5.409, 1.677, 9.414], [2.138, 7.488, 9.49], [0.301, 2.01, 9.778], [2.514, 9.98, 10.291], [2.674, 0.816, 10.44], [6.589, 9.369, 10.822], [6.981, 0.483, 10.815], [0.605, 4.329, 10.862], [4.33, 8.814, 11.442], [4.118, 4.356, 11.648], [4.66, 2.088, 11.676], [4.49, 11.083, 12.09], [1.713, 6.917, 12.221], [2.037, 2.867, 12.186], [7.061, 6.84, 12.212], [7.172, 2.782, 12.273], [1.876, 10.65, 12.57], [4.38, 6.675, 12.361], [7.104, 10.767, 12.705], [0.41, 0.747, 13.358], [0.284, 4.838, 13.335], [0.271, 8.869, 13.478], [5.754, 4.728, 13.599], [5.794, 8.774, 13.642], [3.091, 8.803, 13.634], [3.114, 0.892, 13.658], [3.014, 4.81, 13.749], [5.863, 0.831, 13.73], [1.686, 2.806, 14.906], [4.43, 2.832, 14.959], [7.212, 6.763, 14.956], [4.437, 6.762, 15.012], [1.685, 6.811, 14.994], [7.244, 2.834, 14.98], [1.731, 10.724, 15.026], [4.456, 10.755, 15.011], [7.196, 10.721, 15.07], [0.296, 8.74, 16.255], [0.302, 4.828, 16.215], [0.299, 0.858, 16.264], [5.843, 8.733, 16.286], [5.851, 4.788, 16.248], [5.826, 0.886, 16.309], [3.086, 8.753, 16.305], [3.079, 4.817, 16.332], [3.053, 0.869, 16.284], [7.232, 6.77, 17.602], [7.243, 2.846, 17.567], [7.227, 10.726, 17.653], [4.47, 6.763, 17.612], [4.454, 2.838, 17.601], [4.448, 10.743, 17.622], [1.694, 6.772, 17.612], [1.674, 2.854, 17.563], [1.684, 10.722, 17.633], [5.844, 4.774, 18.873], [5.838, 0.888, 18.915], [5.842, 8.733, 18.91], [3.049, 4.794, 18.939], [3.056, 0.874, 18.903], [3.095, 8.75, 18.896], [0.314, 4.819, 18.93], [0.304, 0.853, 18.918], [0.307, 8.743, 18.865], [4.443, 2.81, 20.274], [4.448, 10.753, 20.25], [4.436, 6.754, 20.236], [1.679, 2.837, 20.238], [1.672, 10.701, 20.241], [1.692, 6.81, 20.255], [7.247, 2.832, 20.172], [7.183, 10.751, 20.214], [7.209, 6.754, 20.226]]}}, {"contact_face": "(100)", "contact_strains_percent": [3.7, -1.5], "area_angstrom2": 73.8, "formula": "As39Ga20In19Rh72", "electron_barrier_eV": 0.05, "hole_barrier_eV": 0.47, "interface_energy_J_per_m2": 0.36, "rough_electron_barriers_at_the_semiconductors_upper_and_lower_faces_from_the_field_in_its_middle_eV": [-0.06, 0.16], "k_mesh": [4, 2, 1], "largest_force_eV_per_angstrom": 0.093, "relaxation_settled": true, "thickest_mixed_layer_angstrom": 2.1, "contact_atoms": 72, "contact_atoms_over_3.6_angstrom_from_the_semiconductors": 38, "structure_from_the_learned_potential": {"lattice_angstrom": [[0.0, 5.92, 0.0], [-12.462, 0.0, 0.0], [1.337, 1.155, 39.982]], "species": ["Rh", "Rh", "Rh", "Rh", "Rh", "Rh", "Rh", "Rh", "Rh", "Rh", "Rh", "Rh", "Rh", "Rh", "Rh", "Rh", "Rh", "Rh", "Rh", "Rh", "As", "As", "As", "As", "Ga", "Ga", "In", "Rh", "As", "As", "In", "In", "In", "Ga", "Ga", "Ga", "As", "As", "As", "As", "In", "As", "In", "As", "In", "Ga", "As", "Ga", "As", "Ga", "As", "As", "In", "As", "In", "As", "In", "Ga", "As", "Ga", "As", "Ga", "As", "As", "In", "As", "In", "As", "In", "Ga", "As", "Ga", "As", "Ga", "As", "As", "As", "As", "In", "In", "In", "Ga", "Ga", "As", "Ga", "As", "As", "In", "As", "In", "As", "In", "As", "Rh", "Rh", "Ga", "Ga", "As", "As", "As", "Rh", "Rh", "Rh", "Rh", "Rh", "Rh", "Rh", "Ga", "Rh", "Rh", "Rh", "Rh", "Rh", "Rh", "Rh", "Rh", "Rh", "Rh", "Rh", "Rh", "Rh", "Rh", "Rh", "Rh", "Rh", "Rh", "Rh", "Rh", "Rh", "Rh", "Rh", "Rh", "Rh", "Rh", "Rh", "Rh", "Rh", "Rh", "Rh", "Rh", "Rh", "Rh", "Rh", "Rh", "Rh", "Rh", "Rh", "Rh", "Rh", "Rh"], "cartesian_positions_angstrom": [[-3.27, 2.706, -15.271], [-11.994, 1.524, -15.28], [-8.25, 6.254, -15.252], [-10.688, 5.143, -15.266], [-0.77, 3.91, -15.252], [-6.971, 3.97, -15.225], [-2.006, 0.376, -15.238], [-4.509, 5.07, -15.21], [-9.496, 2.754, -15.222], [-5.744, 1.534, -15.193], [-11.36, 3.334, -13.445], [-7.634, 2.143, -13.418], [-12.548, 5.692, -13.385], [-2.661, 4.448, -13.371], [-3.881, 0.916, -13.282], [-1.364, 2.103, -13.28], [-10.112, 0.991, -13.31], [-5.14, 3.309, -13.21], [-8.866, 4.527, -13.198], [-6.397, 5.724, -13.133], [-7.049, 3.732, -11.765], [-3.233, 2.688, -11.776], [-8.262, 0.629, -11.697], [-11.902, 1.784, -11.708], [-1.881, 6.073, -11.692], [-4.599, 5.315, -11.506], [-10.754, 4.957, -11.345], [-0.892, 3.891, -11.241], [-4.534, 4.635, -9.146], [-12.089, 4.308, -9.144], [-2.35, 3.139, -9.177], [-9.892, 2.554, -9.526], [-7.12, 3.794, -8.918], [-8.179, 5.834, -7.24], [-12.393, 5.924, -7.286], [-4.263, 6.095, -7.217], [-6.343, 1.546, -7.413], [-2.071, 1.359, -7.306], [-10.259, 1.24, -7.268], [-8.308, 4.557, -5.193], [-10.385, 2.96, -5.193], [-4.154, 4.557, -5.193], [-6.231, 2.96, -5.193], [-12.462, 4.557, -5.193], [-2.077, 2.96, -5.193], [-8.308, 0.0, -3.116], [-10.385, 1.363, -3.116], [-4.154, 0.0, -3.116], [-6.231, 1.363, -3.116], [-12.462, 0.0, -3.116], [-2.077, 1.363, -3.116], [-8.308, 4.557, -1.038], [-10.385, 2.96, -1.038], [-4.154, 4.557, -1.038], [-6.231, 2.96, -1.038], [-12.462, 4.557, -1.038], [-2.077, 2.96, -1.038], [-8.308, 0.0, 1.038], [-10.385, 1.363, 1.038], [-4.154, 0.0, 1.038], [-6.231, 1.363, 1.038], [-12.462, 0.0, 1.038], [-2.077, 1.363, 1.038], [-8.308, 4.557, 3.116], [-10.385, 2.96, 3.116], [-4.154, 4.557, 3.116], [-6.231, 2.96, 3.116], [-12.462, 4.557, 3.116], [-2.077, 2.96, 3.116], [-8.308, 0.0, 5.193], [-10.385, 1.363, 5.193], [-4.154, 0.0, 5.193], [-6.231, 1.363, 5.193], [-12.462, 0.0, 5.193], [-2.077, 1.363, 5.193], [-8.286, 4.552, 7.26], [-0.024, 4.553, 7.261], [-4.16, 4.556, 7.289], [-10.391, 2.986, 7.241], [-6.219, 2.947, 7.268], [-2.097, 2.942, 7.3], [-8.261, 5.943, 9.304], [-0.041, 5.922, 9.325], [-10.378, 1.296, 9.257], [-4.156, 5.89, 9.378], [-6.201, 1.412, 9.399], [-2.106, 1.355, 9.42], [-10.282, 3.117, 11.061], [-0.049, 4.444, 11.294], [-6.262, 3.18, 11.362], [-8.318, 4.802, 11.477], [-2.164, 2.801, 11.618], [-4.035, 4.721, 11.675], [-4.41, 2.697, 13.327], [-8.772, 0.327, 13.399], [-11.926, 5.015, 13.572], [-3.472, 0.31, 13.587], [-6.738, 1.652, 13.661], [-10.148, 2.476, 13.671], [-0.789, 1.616, 13.775], [-11.213, 0.923, 15.096], [-10.041, 4.424, 15.176], [-1.384, 5.643, 15.178], [-5.162, 0.881, 15.296], [-0.077, 3.302, 15.331], [-2.59, 2.16, 15.327], [-6.237, 3.348, 15.378], [-7.566, 5.519, 15.407], [-3.811, 4.458, 15.394], [-8.628, 2.113, 15.411], [-0.687, 1.482, 17.17], [-1.924, 3.9, 17.181], [-3.167, 0.343, 17.195], [-10.645, 2.716, 17.188], [-11.86, 5.104, 17.185], [-9.414, 0.324, 17.208], [-5.62, 5.093, 17.251], [-8.145, 3.887, 17.253], [-4.448, 2.682, 17.256], [-6.874, 1.525, 17.292], [-8.797, 2.101, 19.104], [-7.509, 5.686, 19.105], [-6.288, 3.309, 19.134], [-11.269, 0.938, 19.092], [-10.028, 4.485, 19.065], [-2.541, 2.102, 19.087], [-1.273, 5.652, 19.062], [-0.063, 3.278, 19.037], [-5.003, 0.93, 19.136], [-3.756, 4.479, 19.08], [-9.401, 0.34, 20.97], [-8.16, 3.891, 20.974], [-6.893, 1.531, 21.004], [-11.91, 5.059, 20.961], [-10.646, 2.706, 20.987], [-3.158, 0.332, 20.984], [-1.924, 3.882, 20.976], [-0.659, 1.518, 20.959], [-5.662, 5.066, 20.996], [-4.394, 2.711, 20.991], [-10.015, 4.496, 22.878], [-8.761, 2.132, 22.85], [-7.541, 5.65, 22.862], [-0.052, 3.298, 22.844], [-11.285, 0.92, 22.864], [-3.796, 4.478, 22.878], [-2.548, 2.092, 22.904], [-1.295, 5.659, 22.865], [-6.268, 3.304, 22.919], [-5.019, 0.948, 22.872]]}, "structure_relaxed_in_r2scan": {"lattice_angstrom": [[0.0, 5.92, 0.0], [-12.462, 0.0, 0.0], [1.331, 1.156, 39.97]], "species": ["Rh", "Rh", "Rh", "Rh", "Rh", "Rh", "Rh", "Rh", "Rh", "Rh", "Rh", "Rh", "Rh", "Rh", "Rh", "Rh", "Rh", "Rh", "Rh", "Rh", "As", "As", "As", "As", "Ga", "Ga", "In", "Rh", "As", "As", "In", "In", "In", "Ga", "Ga", "Ga", "As", "As", "As", "As", "In", "As", "In", "As", "In", "Ga", "As", "Ga", "As", "Ga", "As", "As", "In", "As", "In", "As", "In", "Ga", "As", "Ga", "As", "Ga", "As", "As", "In", "As", "In", "As", "In", "Ga", "As", "Ga", "As", "Ga", "As", "As", "As", "As", "In", "In", "In", "Ga", "Ga", "As", "Ga", "As", "As", "In", "As", "In", "As", "In", "As", "Rh", "Rh", "Ga", "Ga", "As", "As", "As", "Rh", "Rh", "Rh", "Rh", "Rh", "Rh", "Rh", "Ga", "Rh", "Rh", "Rh", "Rh", "Rh", "Rh", "Rh", "Rh", "Rh", "Rh", "Rh", "Rh", "Rh", "Rh", "Rh", "Rh", "Rh", "Rh", "Rh", "Rh", "Rh", "Rh", "Rh", "Rh", "Rh", "Rh", "Rh", "Rh", "Rh", "Rh", "Rh", "Rh", "Rh", "Rh", "Rh", "Rh", "Rh", "Rh", "Rh", "Rh", "Rh", "Rh"], "cartesian_positions_angstrom": [[-3.26, 2.712, -15.259], [-11.97, 1.522, -15.278], [-8.242, 6.265, -15.253], [-10.699, 5.117, -15.274], [-0.749, 3.912, -15.273], [-6.984, 3.948, -15.229], [-2.014, 0.369, -15.238], [-4.505, 5.086, -15.202], [-9.489, 2.743, -15.233], [-5.741, 1.53, -15.202], [-11.364, 3.337, -13.442], [-7.63, 2.131, -13.422], [-12.569, 5.69, -13.387], [-2.642, 4.479, -13.389], [-3.856, 0.927, -13.283], [-1.354, 2.123, -13.344], [-10.114, 0.972, -13.328], [-5.119, 3.319, -13.22], [-8.866, 4.518, -13.24], [-6.401, 5.707, -13.176], [-7.051, 3.723, -11.779], [-3.212, 2.704, -11.788], [-8.263, 0.606, -11.711], [-11.878, 1.77, -11.722], [-1.886, 6.105, -11.684], [-4.617, 5.339, -11.519], [-10.761, 4.93, -11.358], [-0.932, 3.913, -11.241], [-4.559, 4.629, -9.156], [-12.108, 4.289, -9.138], [-2.358, 3.168, -9.153], [-9.918, 2.572, -9.47], [-7.153, 3.788, -8.917], [-8.174, 5.82, -7.263], [-12.394, 5.915, -7.298], [-4.271, 6.099, -7.229], [-6.342, 1.562, -7.414], [-2.073, 1.353, -7.307], [-10.273, 1.228, -7.236], [-8.308, 4.557, -5.193], [-10.385, 2.96, -5.193], [-4.154, 4.557, -5.193], [-6.231, 2.96, -5.193], [-12.462, 4.557, -5.193], [-2.077, 2.96, -5.193], [-8.308, 0.0, -3.116], [-10.385, 1.363, -3.116], [-4.154, 0.0, -3.116], [-6.231, 1.363, -3.116], [-12.462, 0.0, -3.116], [-2.077, 1.363, -3.116], [-8.308, 4.557, -1.038], [-10.385, 2.96, -1.038], [-4.154, 4.557, -1.038], [-6.231, 2.96, -1.038], [-12.462, 4.557, -1.038], [-2.077, 2.96, -1.038], [-8.308, 0.0, 1.038], [-10.385, 1.363, 1.038], [-4.154, 0.0, 1.038], [-6.231, 1.363, 1.038], [-12.462, 0.0, 1.038], [-2.077, 1.363, 1.038], [-8.308, 4.557, 3.116], [-10.385, 2.96, 3.116], [-4.154, 4.557, 3.116], [-6.231, 2.96, 3.116], [-12.462, 4.557, 3.116], [-2.077, 2.96, 3.116], [-8.308, 0.0, 5.193], [-10.385, 1.363, 5.193], [-4.154, 0.0, 5.193], [-6.231, 1.363, 5.193], [-12.462, 0.0, 5.193], [-2.077, 1.363, 5.193], [-8.282, 4.556, 7.261], [-0.018, 4.558, 7.262], [-4.158, 4.561, 7.281], [-10.386, 2.984, 7.251], [-6.215, 2.945, 7.275], [-2.09, 2.948, 7.297], [-8.244, 5.94, 9.316], [-0.035, 5.93, 9.328], [-10.368, 1.295, 9.266], [-4.146, 5.903, 9.365], [-6.192, 1.426, 9.418], [-2.097, 1.368, 9.412], [-10.29, 3.106, 11.078], [-0.05, 4.455, 11.29], [-6.263, 3.213, 11.391], [-8.337, 4.796, 11.471], [-2.159, 2.814, 11.619], [-4.028, 4.748, 11.65], [-4.346, 2.744, 13.312], [-8.747, 0.349, 13.372], [-11.937, 5.023, 13.591], [-3.465, 0.293, 13.589], [-6.731, 1.675, 13.673], [-10.18, 2.477, 13.693], [-0.812, 1.614, 13.761], [-11.238, 0.923, 15.141], [-10.037, 4.44, 15.197], [-1.367, 5.647, 15.215], [-5.124, 0.934, 15.293], [-0.074, 3.299, 15.317], [-2.585, 2.142, 15.322], [-6.281, 3.335, 15.388], [-7.557, 5.54, 15.419], [-3.837, 4.471, 15.364], [-8.674, 2.089, 15.434], [-0.692, 1.499, 17.17], [-1.938, 3.902, 17.172], [-3.184, 0.343, 17.186], [-10.637, 2.71, 17.172], [-11.886, 5.08, 17.182], [-9.418, 0.307, 17.227], [-5.624, 5.091, 17.241], [-8.149, 3.89, 17.249], [-4.435, 2.692, 17.246], [-6.894, 1.519, 17.257], [-8.801, 2.107, 19.096], [-7.503, 5.686, 19.1], [-6.28, 3.308, 19.109], [-11.283, 0.927, 19.084], [-10.029, 4.479, 19.067], [-2.543, 2.091, 19.071], [-1.276, 5.645, 19.058], [-0.066, 3.271, 19.024], [-5.008, 0.932, 19.115], [-3.757, 4.479, 19.08], [-9.406, 0.347, 20.966], [-8.154, 3.885, 20.961], [-6.894, 1.528, 20.983], [-11.915, 5.057, 20.958], [-10.651, 2.702, 20.978], [-3.156, 0.333, 20.986], [-1.924, 3.881, 20.969], [-0.665, 1.515, 20.944], [-5.664, 5.071, 20.988], [-4.388, 2.708, 20.99], [-10.023, 4.488, 22.854], [-8.747, 2.123, 22.847], [-7.545, 5.645, 22.853], [-0.058, 3.297, 22.841], [-11.293, 0.92, 22.857], [-3.796, 4.483, 22.878], [-2.543, 2.105, 22.891], [-1.307, 5.664, 22.861], [-6.266, 3.296, 22.89], [-5.026, 0.936, 22.868]]}}], "notes_on_the_results": {"notes": ["at electron barriers under 0.17 eV the Fermi level is inside r²SCAN's own conduction band, whose electrons may hold the barrier up", "in all of its cells the two crystals have mixed, so the interface isn't abrupt: the barrier there is that of the mixed layer found, and not of the contact's own crystal and face, and the interface energy includes the heat of that reaction, as far as this thin cell and short search let it go", "the calculated gap is 0.2 to 0.4 eV narrower than the measured one"]}, "run_times": ["structure search with the learned potential PET-MAD, 8 runs (150 to 206 atoms): 446 to 1,717 s each on 16 vCPUs (AMD EPYC, Intel Xeon).", "r²SCAN relaxation in our DFT code, 2 runs (184 to 196 atoms): 419 to 443 s each on 60 vCPUs (Intel Xeon).", "r²SCAN single point in our DFT code (196 atoms): 1,286 s on 60 vCPUs (Intel Xeon).", "r²SCAN relaxation in our DFT code, 2 runs (150 to 151 atoms): 279 to 771 s each on 16 vCPUs (AMD EPYC, Intel Xeon).", "r²SCAN single point in our DFT code, 2 runs (151 to 184 atoms): 171 to 248 s each on 60 vCPUs (AMD EPYC, Intel Xeon).", "r²SCAN single point in our DFT code (150 atoms): 228 s on 16 vCPUs (AMD EPYC)."]}